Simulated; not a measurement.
{"formula": "AgGaS2", "space_group": "I-42d", "property": "a calculation that gave no result", "of": "the paramagnet's gap, local moments and mass enhancement, from its d electrons' repulsion", "method": {"name": "DFT+DMFT, starting from the crystal as relaxed in r²SCAN", "program": "Quantum ESPRESSO 7.5", "settings": {"double_counting": "fixed", "kelvin": 600, "anion_u": true}, "in_general": "Dynamical mean-field theory solves open d shells' density–density repulsion by quantum Monte Carlo, without magnetic order, spin–orbit coupling or correlations between atoms. It starts from DFT, with a fixed U lowering anions' p levels. U is from linear response (±0.5 eV), and J 70% of the atom's. Gaps are mostly within 1 eV of measurement (Fe₂O₃'s is nearly doubled), γ within about threefold. Some Mott insulators stay metallic. Its bands are r²SCAN's, or PBEsol's if that loop fails, lets a d count run away or loses a high spin. In our tests its gaps on r²SCAN's and PBEsol's bands differed by up to about 0.8 eV, either way. On r²SCAN's its γ was lower in 9 of 10 metals, typically by 15%, and so further below measurement in 8. On r²SCAN's bands over a third of the high-spin oxides of Mn, Fe and Co didn't settle, and so got no values. On PBEsol's, the fluoride MnF₂'s gap is 2 to 4 eV too narrow. Quantum ESPRESSO gives the bands and U. TRIQS gives the orbitals and lattice sums, and w2dynamics the Monte Carlo, which TRIQS repeats. Our own scripts run the loop, fit the self-energy, and derive gaps, masses and γ."}, "notes": ["Its times may leave out other runs that it had begun."], "structure": {"cell": {"a": 5.758, "c": 10.384}, "sites": [["Ag", "4a", 0, 0, 0], ["Ga", "4b", 0, 0, 0.5], ["S", "8d", 0.2894, 0.25, 0.125]], "relaxed_in": "r²SCAN", "starting_structure": "a measured one from the Crystallography Open Database"}, "notes_on_the_results": {"notes": ["In PBEsol without spin, the d shell of Ag has under 0.25 states in the nearest 1.5 eV of the filled bands or of the empty ones. That is this method's cut-off, so it finds no open shell to correlate."]}, "run_times": {"this_calculation": ["Quantum ESPRESSO, PBEsol ground state with its orbital projections (8 atoms): 20 s on 16 vCPUs (AMD EPYC)."]}}